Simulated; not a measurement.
{"formula": "Sr2PdH4", "space_group": "Pnma", "property": "relaxed structure and formation energy", "method": {"name": "r²SCAN", "program": "dft", "known_error": "On compounds other than oxides and halides in our tests, it missed measured formation enthalpies by 0.06 eV per atom and volumes by 1.6% on average. Its competing phases and elements may have used any of our builds. Put on one zero, their energies agreed within 0.13 meV per atom in nine of ten, but about one magnetic run in fifty ended in another state."}, "notes": ["A learned potential took the relaxation's first steps, and DFT finished it. No distortion of lower symmetry was looked for, except any that an order of spins or orbitals brings, so the crystal may be unstable against one.", "The hull is built from a list of measured and predicted phases of these elements, in the same method. Most of those were relaxed by a learned potential and then loosely by DFT, which in a few left the potential's cell as it was.", "In our tests the cohesive energies of 22 transition metals missed by 0.4 eV per atom on average, and a compound carries its elements' errors in proportion.", "The formation energy leaves out zero-point energy, which matters with so much hydrogen.", "A label such as Sr1 counts that element's sites, in the structure's order.", "The formation energy is relative to fcc Sr (ferromagnetic in r²SCAN, unlike the real metal; the moments lower that metal by about 8 meV per Sr atom), fcc Pd (ferromagnetic in r²SCAN, unlike the real metal; the moments lower that metal by about 10 meV per Pd atom) and H₂ molecules.", "Our list of phases has no other structure of this formula, so none was compared.", "The gap in r²SCAN is typically 20 to 30% too narrow, by our tests."], "values": {"formation_energy_eV_per_atom": -0.636, "energy_above_hull_meV_per_atom": 0, "cohesive_energy_eV_per_atom": 3.07, "band_gap_eV": 2.07, "gap_is_direct": false, "least_direct_gap_eV": 2.23, "density_g_per_cm3": 4.68, "volume_Å3_per_atom": 14.47, "magnetic_order": "none", "dimensions_of_bonding": 3, "is_polar": false, "nearest_neighbours_Å": {"Pd–H": 1.75, "Sr–H": 2.55}, "neighbours": {"Sr1": "9 H at 2.55 to 2.82 Å", "Sr2": "11 H at 2.74 to 3.16 Å and 1 Pd at 3.12 Å", "Pd": "4 H (2 at 1.75, 1 at 1.76 and 1 at 1.79 Å) [PdH₄ tetrahedron, angles 104 to 116°]", "H1": "1 Pd at 1.79 Å and 5 Sr at 2.65 to 3.04 Å", "H2": "1 Pd at 1.76 Å and 5 Sr at 2.62 to 3.16 Å", "H3": "1 Pd at 1.75 Å and 5 Sr at 2.55 to 3.14 Å"}, "shortest_distances_of_other_pairs_Å": {"Sr–Pd": 3.1, "Sr–Sr": 3.62}, "lowest_mixture_of_other_formulas": [{"formula": "SrH2", "space_group": "Pnma", "share_of_atoms": 0.536, "formation_energy_eV_per_atom": -0.661, "structure_is_from": "the Materials Project"}, {"formula": "SrPdH3", "space_group": "Pm-3m", "share_of_atoms": 0.357, "formation_energy_eV_per_atom": -0.581, "structure_is_from": "the Materials Project"}, {"formula": "SrPd2", "space_group": "Fd-3m", "share_of_atoms": 0.107, "formation_energy_eV_per_atom": -0.661, "structure_is_from": "the Materials Project"}], "energy_above_that_mixture_meV_per_atom": -3}, "structure": {"cell": {"a": 7.614, "b": 5.49, "c": 9.693}, "sites": [["Sr", "4c", 0.0102, 0.25, 0.1689], ["Sr", "4c", 0.3502, 0.25, 0.9081], ["Pd", "4c", 0.2602, 0.25, 0.5835], ["H", "4c", 0.1766, 0.25, 0.4107], ["H", "4c", 0.4908, 0.25, 0.6013], ["H", "8d", 0.1751, 0.5162, 0.6571]], "relaxed_in": "r²SCAN", "before_relaxation": {"source": "a calculated one from the Materials Project", "space_group": "Pnma", "cell": {"a": 7.65, "b": 5.521, "c": 9.746}, "sites": [["Sr", "4c", 0.0089, 0.25, 0.1687], ["Sr", "4c", 0.35, 0.25, 0.9085], ["Pd", "4c", 0.2606, 0.25, 0.5841], ["H", "4c", 0.1753, 0.25, 0.4112], ["H", "4c", 0.4922, 0.25, 0.6005], ["H", "8d", 0.1763, 0.5155, 0.6601]]}}, "notes_on_the_results": {"notes": ["Through its 9 H, Sr1 shares faces with 8 Sr, edges with 2 Sr and 3 Pd, and corners with 6 Sr and 3 Pd. Through its 11 H, Sr2 shares faces with 10 Sr and 2 Pd, edges with 2 Pd, and corners with 10 Sr and 1 Pd. Through its 4 H, Pd shares faces with 2 Sr, edges with 5 Sr, and corners with 4 Sr.", "The relaxed crystal is itself among the listed phases, one from the Materials Project, and the Materials Project or the COD lists a sample in its space group.", "No moments survive from a start with parallel spins.", "The band gap is indirect, from a point near k = (0, 0.19, 0) to a point near k = (0, 0.42, 0). At their nearest, the two edges' k-points lie 0.25 Å⁻¹ apart. The least direct gap lies at a point near k = (0, 0.33, 0). Here k is in the reciprocal axes of the conventional cell."]}, "run_times": {"relaxation_and_ground_state": ["r²SCAN single point (28 atoms, 24 k-points, spin-polarised): 20 s on 4 vCPUs (AMD EPYC).", "r²SCAN single point (28 atoms, 96 k-points): 7 s on 16 vCPUs (AMD EPYC).", "r²SCAN relaxation (28 atoms, 24 k-points, 6 steps): 12 s on 16 vCPUs (AMD EPYC).", "r²SCAN single point with band energies, 2 runs (28 atoms, 24 k-points): 10 s (bands at 26 k-points) and 11 s (bands at 56 k-points) on 16 vCPUs (AMD EPYC).", "r²SCAN single point with band energies (28 atoms, 24 k-points, bands at 7 k-points): 14 s on 4 vCPUs (AMD EPYC).", "Together these used 13 vCPU-minutes."]}}